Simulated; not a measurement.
{"formula": "C24H16HgMn2N4S6Sb2", "space_group": "P-1", "property": "band gap and magnetic moments under pressure", "method": {"name": "r²SCAN+rVV10, from cells of slightly less and more volume with the shape and atoms relaxed, at 0 K", "program": "dft", "known_error": "In our tests of r²SCAN on nine mostly stiff crystals without moments, the gap's dE/d ln V was on average 1.0 eV from the measured one and its dE/dP 7 meV per GPa, though a soft crystal's error per GPa can be many times that, and those tests say nothing of a magnet's slopes."}, "notes": ["Its molecules, chains or layers are only weakly bound to one another, so the modulus, and any slope per GPa, is rough.", "The slopes leave out spin–orbit coupling, which can change them.", "The remaining notes are on the crystal's structure and ground state.", "Without a U, the gap in r²SCAN+rVV10 of a compound with moments on an open d shell can be several times too narrow.", "r²SCAN+rVV10 can choose the wrong magnetic order, or give one to a crystal that really has none."], "structure": {"cell": {"a": 7.669, "b": 8.43, "c": 11.457, "alpha": 106.92, "beta": 93.15, "gamma": 101.51}, "sites": [["N", "2i", 0.2168, 0.5874, 0.7908], ["N", "2i", 0.4292, 0.7514, 0.6628], ["H", "2i", -0.0201, 0.171, 0.4275], ["H", "2i", 0.0956, 0.7055, 0.1437], ["H", "2i", 0.1136, 0.8462, 0.3676], ["H", "2i", 0.1241, 0.5746, 0.9525], ["H", "2i", 0.1594, 0.3294, 0.3098], ["H", "2i", 0.3871, 0.5863, 0.3065], ["H", "2i", 0.382, 0.0445, 0.3442], ["H", "2i", 0.4026, 0.1386, 0.5742], ["Mn", "2i", 0.4307, 0.8238, 0.8702], ["Hg", "1a", 0, 0, 0], ["C", "2i", 0.0112, 0.6463, 0.1992], ["C", "2i", 0.0219, 0.7241, 0.3236], ["C", "2i", 0.0731, 0.2911, 0.4751], ["C", "2i", 0.0855, 0.3566, 0.6055], ["C", "2i", 0.1101, 0.5101, 0.8545], ["C", "2i", 0.1721, 0.3788, 0.4094], ["C", "2i", 0.2047, 0.5138, 0.6682], ["C", "2i", 0.2943, 0.5372, 0.47], ["C", "2i", 0.3135, 0.6034, 0.5995], ["C", "2i", 0.3983, 0.6336, 0.4062], ["C", "2i", 0.4738, 0.1615, 0.3997], ["C", "2i", 0.4863, 0.215, 0.5282], ["Sb", "2i", 0.3827, 0.2472, 0.8773], ["S", "2i", 0.1488, 0.9702, 0.822], ["S", "2i", 0.341, 0.3448, 0.0891], ["S", "2i", 0.3697, 0.8864, 0.0942]], "relaxed_in": "r²SCAN+rVV10", "starting_structure": "a measured one from the Crystallography Open Database"}, "values": {"gap_slope_with_pressure_meV_per_GPa": -77.2, "gap_slope_with_log_volume_eV": 1.14, "least_direct_gap_slope_with_log_volume_eV": 1.17, "log_moment_slope_with_log_volume": 0.04, "hydrostatic_bulk_modulus_GPa": 14.8}, "ground_state": {"method": "r²SCAN+rVV10", "program": "dft", "energy_above_hull_meV_per_atom": 160, "band_gap_eV": 0.98, "band_gap_with_spin_orbit_eV": 0.98, "magnetic_order": "antiferromagnetic"}, "notes_on_the_results": {"notes": ["With 2% less and more volume (steps of 0.02 in ln V), and the shape and atoms relaxed, in the same magnetic order, the pressure changes by +0.32 and −0.27 GPa, which is a bulk modulus of 14.8 GPa. Each 1% of volume changes a by 0.34%, b by 0.53% and c by 0.23%, and the angles too.", "The r²SCAN+rVV10 gap changes by −24 meV when squeezed and by +22 meV when stretched, so dE/d ln V is 1.14 eV and dE/dP is −77.2 meV per GPa.", "The least direct gap changes by −24 meV when squeezed and by +22 meV when stretched, so its dE/d ln V is 1.17 eV and its dE/dP is −78.9 meV per GPa.", "The integral of the spin density's size, which is 0.18 μB per atom, changes by −0.08% when squeezed and by +0.07% when stretched, so d ln m/d ln V is 0.04."]}, "run_times": {"this_property": ["r²SCAN+rVV10 relaxation in a fixed cell, 11 runs (110 atoms, 30 k-points, spin-polarised): from 85 s (1 step) to 5.7 min (8 steps) on 16 vCPUs (AMD EPYC), summing to 38 min.", "r²SCAN+rVV10 single point with band energies, 3 runs (110 atoms, 30 k-points, bands at 54 k-points, spin-polarised): 2.1 to 3.1 min each on 16 vCPUs (AMD EPYC), summing to 7.7 min.", "Together these used 12 vCPU-hours."]}}